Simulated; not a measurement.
{"formula": "ZnWO4", "space_group": "P2/c", "property": "the optical frequencies, with the atoms that move in each", "method": {"name": "lattice dynamics at Γ, starting from the crystal as relaxed in B3LYP", "program": "our DFT code", "run_in": "B3LYP", "as_run": ["Our DFT code calculated the vibrations at Γ by perturbation theory in B3LYP, for the relaxed crystal. The force constants come from a coarser k-mesh than usual, and are corrected by the change that r²SCAN shows between the two."], "in_general": "The harmonic frequencies at the zone centre of the primitive cell are calculated in the ground state's own method and magnetic order, for a metal or an insulator. They leave out the longitudinal shift, anharmonicity and the rest of the zone, so they can't show that a crystal is stable. Against 15 or more crystals' measurements, r²SCAN's and HSE06's highest frequency was typically 2 or 3% off, more if soft. Our DFT code gives the force constants, or VASP the forces on displaced atoms, from which our own scripts take them. The scripts impose the crystal's symmetry and the acoustic sum rule, and find the modes."}, "notes": ["Our DFT code calculated the vibrations at Γ by perturbation theory in B3LYP, for the relaxed crystal. The force constants come from a coarser k-mesh than usual, and are corrected by the change that r²SCAN shows between the two."], "structure": {"cell": {"a": 4.732, "b": 5.834, "c": 4.95, "beta": 90.95}, "sites": [["Zn", "2e", 0, 0.1866, 0.25], ["W", "2f", 0.5, 0.6819, 0.25], ["O", "4g", 0.2463, 0.1295, 0.5966], ["O", "4g", 0.2863, 0.3942, 0.0612]], "relaxed_in": "B3LYP", "starting_structure": "a measured one from the Crystallography Open Database"}, "values": {"lowest_optical_vibration_at_Γ_in_cm⁻¹": 77, "highest_vibration_at_Γ_without_the_longitudinal_shift_in_cm⁻¹": 904}, "notes_on_the_results": {"notes": ["Optical vibrations at Γ in cm⁻¹, each with the element that has the largest share of its kinetic energy: 77 (73% W), 114 (76% Zn), 130 (79% Zn), 130 (52% Zn), 133 (73% Zn), 168 (76% Zn), 169 (77% Zn), 177 (67% W), 192 (73% O), 236 (78% O), 261 (85% O), 268 (42% W), 272 (98% O), 283 (75% O), 318 (98% O), 318 (99% O), 340 (82% O), 344 (90% O), 346 (97% O), 409 (98% O), 425 (100% O), 438 (97% O), 498 (98% O), 500 (97% O), 532 (100% O), 541 (90% O), 645 (95% O), 655 (98% O), 698 (96% O), 750 (88% O), 773 (90% O), 863 (99% O), 904 (96% O). In a polar crystal these are the transverse frequencies.", "Each element's frequency in cm⁻¹, if one of its atoms moved in every primitive cell, all in step, with the other atoms held, as a root mean square over sites and directions: Zn 158, W 255 and O 510. The root mean square of all the frequencies at Γ, with the three acoustic ones as zero, is 434 cm⁻¹."]}, "run_times": {"this_calculation": ["Our DFT code, B3LYP DFPT Γ-point phonons with their ground state (12 atoms, 36 k-points): 9.1 min on 16 vCPUs (Intel Xeon).", "Our DFT code, r²SCAN DFPT Γ-point phonons with their ground state, 2 runs (12 atoms): 95 s (72 k-points) and 3.3 min (36 k-points) on 16 vCPUs (Intel Xeon).", "Together these used 3.7 vCPU-hours."]}}